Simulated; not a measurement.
{"formula": "Hf2Se3S3", "space_group": "Pm", "property": "band gap", "method": {"name": "HSE06, without phonons or spin–orbit coupling, but for the values that name the coupling", "program": "dft", "known_error": "In our tests on 150 semiconductors to which it gave 1 to 4 eV, HSE06 missed the measured gap by 0.3 eV on average, and was up to about 1 eV too narrow in ionic ones."}, "notes": ["The change that spin–orbit coupling makes to the gap is from HSE06 made self-consistent with it.", "In our tests on 16 gaps under 4 eV, HSE06 with the coupling was 0.2 eV narrower than measured on average, and it can be 1 eV narrower in an ionic crystal.", "Coordinates of k are in the reciprocal axes of the conventional cell."], "values": {"band_gap_eV": 1.28, "gap_type": "indirect", "valence_top_at": "Γ", "conduction_bottom_at": "zone-boundary point k = (0, 0, 0.5)", "least_direct_gap_eV": 1.35, "least_direct_gap_at": "zone-boundary point k = (0, 0, 0.5)", "band_gap_with_spin_orbit_eV": 1.21, "least_direct_gap_with_spin_orbit_eV": 1.26}, "structure": {"cell": {"a": 5.304, "b": 3.669, "c": 9.308, "beta": 97.9}, "sites": [["Hf", "1a", 0, 0, 0], ["Hf", "1b", 0.425, 0.5, 0.6785], ["Se", "1a", 0.1709, 0, 0.4957], ["Se", "1a", 0.4748, 0, 0.8953], ["Se", "1b", 0.9495, 0.5, 0.7838], ["S", "1a", 0.5958, 0, 0.5216], ["S", "1b", 0.238, 0.5, 0.1625], ["S", "1b", 0.8454, 0.5, 0.1655]], "relaxed_in": "r²SCAN+rVV10", "starting_structure": "a calculated one from the Materials Project"}, "ground_state": {"method": "r²SCAN+rVV10", "program": "dft", "energy_above_hull_meV_per_atom": 63, "band_gap_eV": 0.8, "band_gap_with_spin_orbit_eV": 0.73, "magnetic_order": "none"}, "run_times": {"this_property": ["HSE06 single point with band energies, 2 runs (8 atoms): 17 s (30 k-points, bands at 1 k-point) and 24 s (80 k-points, bands at 4 k-points) on 16 vCPUs (AMD EPYC).", "HSE06+SOC single point with band energies (8 atoms, 30 k-points, bands at 1 k-point): 2.0 min on 16 vCPUs (AMD EPYC).", "Together these used 42 vCPU-minutes."]}}